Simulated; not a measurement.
{"formula": "LaPdGa6", "space_group": "P4/mmm", "property": "Raman spectrum", "method": {"name": "harmonic modes at Γ, from force constants by perturbation theory in r²SCAN", "program": "The DFT code, with our own scripts for the modes and their symmetries", "known_error": "In our tests on 8 metals, half of 23 measured Raman lines were met within 2.1%, but three were 13 to 15% off."}, "notes": ["The lines' areas aren't calculated.", "The k-points can move a metal's low modes far: in our tests a denser mesh raised one by half in one metal, and made a large imaginary one real in another."], "caution": "Some of these results are doubtful; see the notes after them.", "structure": {"cell": {"a": 4.386, "c": 7.888}, "sites": [["La", "1a", 0, 0, 0], ["Pd", "1b", 0, 0, 0.5], ["Ga", "2h", 0.5, 0.5, 0.1536], ["Ga", "4i", 0, 0.5, 0.3298]], "relaxed_in": "r²SCAN", "starting_structure": "a calculated one from the Materials Project"}, "values": {"lines_allowed_by_symmetry": 6, "strongest_line_cm-1": null, "strongest_line_percent_of_area": null, "strongest_line_efficiency_1e-9_per_cm_per_sr": null, "total_efficiency_1e-9_per_cm_per_sr": null, "lines": [{"frequency_cm-1": 56, "symmetry": "Eg", "kinetic_energy_and_motion": "Ga 100%"}, {"frequency_cm-1": 138, "symmetry": "Eg", "kinetic_energy_and_motion": "Ga 100%"}, {"frequency_cm-1": 182, "symmetry": "B1g", "kinetic_energy_and_motion": "Ga 100%"}, {"frequency_cm-1": 192, "symmetry": "Eg", "kinetic_energy_and_motion": "Ga 100%"}, {"frequency_cm-1": 197, "symmetry": "A1g", "kinetic_energy_and_motion": "Ga 100%"}, {"frequency_cm-1": 254, "symmetry": "A1g", "kinetic_energy_and_motion": "Ga 100%"}], "optical_modes_by_where_symmetry_allows_them": {"Raman": "2A1g + B1g + 3Eg", "infrared": "3A2u + 4Eu", "neither Raman nor infrared": "B2u"}}, "ground_state": {"method": "r²SCAN", "program": "dft", "energy_above_hull_meV_per_atom": 0, "magnetic_order": "none"}, "notes_on_the_results": {"notes": ["In r²SCAN the crystal has no gap, so any laser would be in resonance.", "A separate calculation of its harmonic spectrum, by frozen waves, found no imaginary mode at its own wavevectors."]}, "run_times": {"this_property": ["r²SCAN DFPT Γ-point phonons with their ground state (8 atoms, 576 k-points): 8.2 min on 16 vCPUs (AMD EPYC)."]}}